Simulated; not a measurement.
{"formula": "Ga2Se3", "space_group": "Cc", "property": "an insulator's quasiparticle gap, as photoemission measures it", "method": {"name": "G₀W₀, starting from the crystal as relaxed in r²SCAN", "program": "dft", "settings": {"start": "PBE"}, "as_run": ["G₀W₀ from PBE, by the DFT code, on the structure that r²SCAN relaxed in the DFT code, with the screening's full dependence on frequency and without spin–orbit coupling or phonons."], "by_quantity": ["band gap, least direct gap: G₀W₀ from PBE"], "in_general": "One step of many-body perturbation theory corrects a starting functional's band edges for screened exchange and correlation. Excitons, phonons and spin–orbit coupling, which usually lower absorption edges, are left out. Started from r²SCAN it averaged 0.1 eV above 24 simple solids' measured gaps, and started from HSE06 0.3, scattering by 0.2. From r²SCAN, shallow filled d levels left gaps too narrow, by 1.4 eV in CuCl and 0.5 in ZnO, probably partly because our basis is incomplete. The DFT code calculates the quasiparticle levels. Our own scripts extrapolate them in plane waves and k-points, interpolate the corrections onto the crystal's denser bands, and for heavy atoms may estimate spin–orbit coupling from its effect in r²SCAN.", "caveats": ["One step of GW depends on its start. From PBE it usually leaves gaps too narrow, most with shallow filled d levels, or where it more than doubles PBE's gap."]}, "notes": ["G₀W₀ from PBE, by the DFT code, on the structure that r²SCAN relaxed in the DFT code, with the screening's full dependence on frequency and without spin–orbit coupling or phonons."], "structure": {"cell": {"a": 6.727, "b": 11.829, "c": 6.696, "beta": 108.6}, "sites": [["Ga", "4a", 0, 0.085, 0], ["Ga", "4a", 0.032, 0.2514, 0.5036], ["Se", "4a", 0.1342, 0.4146, 0.3631], ["Se", "4a", 0.145, 0.2565, 0.8898], ["Se", "4a", 0.1617, 0.0782, 0.3849]], "relaxed_in": "r²SCAN", "starting_structure": "a measured one from the Crystallography Open Database"}, "values": {"band_gap_by_G₀W₀_from_PBE_in_eV": 2.2, "least_direct_gap_by_G₀W₀_from_PBE_in_eV": 2.2, "excess_of_the_least_direct_gap_over_the_band_gap_by_G₀W₀_from_PBE_in_eV": 0}, "notes_on_the_results": {"notes": ["Band gap by G₀W₀: 2.20 eV, direct, at Γ.", "In PBE, G₀W₀'s two edge states lie 1.18 eV apart. With bare exact exchange in place of PBE's exchange and correlation they would lie 7.5 eV apart, so screening takes back 5.3 eV. The quasiparticles' weights Z are 0.74 at the top and 0.78 at the bottom.", "Convergence: 24 k-points, with the screening and the empty bands cut off at 100 eV, give an unconverged 2.17 eV. Extrapolating the mesh, from 12 and 24 points, changes that by +0.07 eV. Extrapolating the basis, by runs with harder PAW files and cutoffs of up to 260 eV on a coarser mesh, and by a remainder that is fitted to higher cutoffs in small cells, changes it by −0.04 eV. The numerical error is about ±0.08 eV, mostly from the k-mesh.", "Spin–orbit coupling narrows r²SCAN's gap by 0.05 eV."], "on_the_method": {"caveats": ["The numerical error is about ±0.08 eV, mostly from the k-mesh."], "uncertainty_of_the_calculation": {"band gap": "0.08 eV"}}}, "run_times": {"this_calculation": ["G₀W₀@PBE quasiparticle energies with their ground state, 4 runs (10 atoms): from 44 s (4 k-points, 647 bands, 100 eV screening cutoff) to 5.0 min (4 k-points, 1,305 bands, 165 eV screening cutoff) on 4 vCPUs (AMD EPYC), summing to 12 min.", "G₀W₀@PBE quasiparticle energies with their ground state, 2 runs (10 atoms): 5.9 min (24 k-points, 647 bands, 100 eV screening cutoff) and 6.2 min (4 k-points, 2,494 bands, 260 eV screening cutoff) on 16 vCPUs.", "r²SCAN single point with band energies, 2 runs (10 atoms, 36 k-points): 10 s (bands at 1 k-point) and 20 s (bands at 9 k-points) on 4 vCPUs.", "r²SCAN+SOC single point with band energies (10 atoms, 36 k-points, with a search for the band edges over many further k-points): 43 s on 16 vCPUs (Intel Xeon).", "Together these used 4.3 vCPU-hours."]}}